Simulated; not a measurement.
{"formula": "Zr5ZnSb3", "space_group": "P6_3/mcm", "property": "orbital make-up of the electronic states", "method": {"name": "r²SCAN, with Löwdin's projections of the states", "program": "our DFT code", "known_error": "In our tests on 61 crystals, our DFT code and VASP agreed within 0.05 eV on a centre and 1 point on a share nine times in ten, but another choice of orbitals often changes a share by 10 to 60% of itself, and typically moves a centre by 0.1 eV, or by 0.3 for an early metal's d and 0.7 for a metal's p."}, "notes": ["Our DFT code projects the states on free atoms' orbitals, made orthogonal by Löwdin's method, and our own script averages over energy, so counts and shares are approximate.", "A shell's centre is the mean energy of the middle 80% of its filled states, over all its element's atoms, and its marks are the means around their 10% and 90% points. Its count includes its share of the bonds, so a formally empty shell has one too.", "In our tests against measurement (in arXiv:1505.05245 and arXiv:2007.11150), r²SCAN put the d states of Zn and Cd 1.6 to 3.2 eV too high.", "Energies are from the Fermi level, and states are counted down to −17 eV. A shell may have gaps between its marks, so its centre is a mean and needn't be a level. Weight in a distant band can pull a mark far out, and the centre too.", "Densities of states are of both spins, and are converged to about 5%, except beside narrow peaks and in dips. Those at the Fermi level are averaged over about 0.1 eV, so beside a steep edge they take in its tail.", "The rest of the states lies in shells that aren't named, such as most elements' outer s, or in no orbital, as between the atoms. Most metals' empty p shells aren't projected on, so their neighbours' counts and shares take in part of that weight.", "These states are calculated without spin–orbit coupling, which would split Sb 5p."], "structure": {"cell": {"a": 8.635, "c": 5.847}, "sites": [["Zr", "4d", "1/3", "2/3", 0], ["Zr", "6g", 0.2677, 0, 0.25], ["Zn", "2b", 0, 0, 0], ["Sb", "6g", 0.6148, 0, 0.25]], "relaxed_in": "r²SCAN", "starting_structure": "a calculated one from the Materials Project"}, "values": {"filled_shells": {"Zr 4d": {"electrons_per_atom": 3.4, "centre_eV": -2.07, "lower_mark_eV": -5.8, "upper_mark_eV": -0.5}, "Zn 3d": {"electrons_per_atom": 9.9, "centre_eV": -7.49, "lower_mark_eV": -7.7, "upper_mark_eV": -7.3}, "Sb 5s": {"electrons_per_atom": 1.5, "centre_eV": -10.39, "lower_mark_eV": -11.2, "upper_mark_eV": -8.1}, "Sb 5p": {"electrons_per_atom": 3.6, "centre_eV": -3.78, "lower_mark_eV": -5.5, "upper_mark_eV": -2.3}}, "states_at_the_fermi_level_per_eV_per_atom": 0.42, "mean_states_per_eV_per_atom_in_ranges_from_the_fermi_level": {"−1.5 to 0 eV": 0.7, "−0.3 to 0 eV": 0.43, "0 to 0.3 eV": 0.44, "0 to 1.5 eV": 0.57}, "shares_at_the_fermi_level_percent": {"Zr 4d": 83, "Sb 5p": 6, "Sb 5s": 1, "the rest": 10}, "states_at_the_fermi_level_per_eV_per_atom_of_its_element": {"Zr 4d": 0.63, "Zn 3d": 0.015, "Sb 5s": 0.01, "Sb 5p": 0.074}}, "ground_state": {"method": "r²SCAN", "program": "our DFT code", "energy_above_hull_meV_per_atom": 0, "magnetic_order": "none"}, "notes_on_the_results": {"notes": ["Within 1.5 eV of the Fermi level the density of states, per eV and atom and averaged over about 0.1 eV, is highest (1.01) at −1.15 eV. It stays above half of that from −1.68 to −0.33 eV, which reaches beyond those 1.5 eV. Within 1.5 eV of the Fermi level it is lowest (0.37) at +0.70 eV."]}, "run_times": {"this_property": ["Our DFT code, r²SCAN single point with density of states (18 atoms, 150 k-points, 891-point k-mesh for the density of states): 33 s on 16 vCPUs (AMD EPYC)."]}}